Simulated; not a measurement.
{"formula": "Ti2Mn3Ge", "space_group": "P6_3/mmc", "property": "magnetic moments under pressure", "method": {"name": "r²SCAN, from cells of slightly less and more volume with the shape and atoms relaxed, at 0 K", "program": "dft", "known_error": "In our tests of r²SCAN on three strongly magnetic metals, the net moment's fall with pressure was within 12% of the measured one in two of them, but three times too small in YFe₂, and in 29 crystals whose d ln m/d ln V was 1 or more, another meta-GGA found no magnetic order in half, and typically differed by a factor of two in the rest."}, "notes": ["r²SCAN can give V, Cr or Mn moments that are too large, or that the real metal lacks, and may then make it far too soft. In one test, on ten metals in which a third or more of the atoms were of those elements and had at least 1 μB, three bulk moduli were 24 to 43% below the measured ones, and the rest within 18%.", "The remaining notes are on the crystal's structure and ground state.", "r²SCAN can give a metal moments that are too large, or that the real one lacks, and can choose the wrong order."], "caution": "The crystal's structure or ground state is in some doubt; see the notes after the results.", "values": {"log_moment_slope_with_log_volume": 2.47, "hydrostatic_bulk_modulus_GPa": 95.0}, "structure": {"cell": {"a": 4.918, "c": 8.116}, "sites": [["Ti", "4f", "1/3", "2/3", 0.0634], ["Mn", "6h", 0.8271, 0.6542, 0.25], ["Ge", "2a", 0, 0, 0]], "relaxed_in": "r²SCAN", "starting_structure": "a calculated one from the Alexandria database"}, "ground_state": {"method": "r²SCAN", "program": "dft", "energy_above_hull_meV_per_atom": 59, "magnetic_order": "ferrimagnetic", "kind_of_order_is_decided_in_this_method": false}, "notes_on_the_results": {"notes": ["With 2% less and more volume (steps of 0.02 in ln V), and the shape and atoms relaxed, in the same magnetic order, the pressure changes by +2.00 and −1.79 GPa, which is a bulk modulus of 95.0 GPa. Each 1% of volume changes a by 0.35% and c by 0.30%.", "The integral of the spin density's size, which is 1.72 μB per atom, changes by −5.02% when squeezed and by +4.88% when stretched, so d ln m/d ln V is 2.47. The net moment changes by +0.019 and −0.018 μB per formula unit.", "The remaining notes are on the crystal's structure and ground state.", "The magnetic order is undecided, since the runs disagree on how the lowest states rank.", "In its magnetic order, a distortion strains the crystal by up to 2.0% and shifts atoms by up to 0.04 Å, which is averaged out in the structure that is given."]}, "run_times": {"this_property": ["r²SCAN relaxation in a fixed cell, 6 runs (12 atoms, 480 k-points, spin-polarised): from 24 s (3 steps) to 91 s (4 steps) on 16 vCPUs, summing to 6.1 min."]}}